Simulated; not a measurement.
{"formula": "ScPSe3S", "space_group": "P-1", "property": "point defect", "of": {"defect": "S on Se's site", "site": ["Se", "2i", 0.119, 0.5439, 0.787]}, "method": {"name": "HSE06 supercell at one k-point, with the atoms held where r²SCAN+rVV10 left them after a search in PBEsol, and corrected for its size", "program": "VASP 6.6.1, with our DFT code for the band gap and the permittivities, and pydefect 0.10.1 for the correction"}, "notes": ["Charges from +2 to −2 were calculated, in a supercell of 48 atoms whose images lie 10.5 Å apart. There, at one mean-value k-point, away from Γ, VASP relaxed 18 defect structures with PBEsol, and then, with r²SCAN+rVV10, the best at each charge that the defect held. A relaxation stops, often at its first step in the second functional, once it is predicted to gain under 4 meV more in the first or 8 meV in the second, and that gain is counted. One that runs out of steps may have up to 50 meV left. The size correction (after Kumagai and Oba) uses a static permittivity of 5.7 to 13.4 by axis. Of three sites it is on the one that is lowest at a charge of 0, by 0.04 and 0.05 eV in PBEsol. Its other charges were started only there, and on another site its levels may differ.", "An electron that might trap itself beside it wasn't sought. Only the nearest neighbours are listed, so longer bonds may be left out.", "The remaining notes are on the crystal's structure and ground state.", "The gap in r²SCAN+rVV10 is typically 20 to 30% too narrow, by our tests."], "caution": "Some of these results are doubtful; see the notes after them.", "values": {"host_band_gap_eV": 2.0, "stable_charges": [0], "further_charges_may_be_stable": true, "transition_levels": []}, "structure": {"cell": {"a": 6.499, "b": 6.728, "c": 6.955, "alpha": 84.63, "beta": 89.45, "gamma": 78.54}, "sites": [["Sc", "2i", 0.2114, 0.1869, 0.0653], ["P", "2i", 0.3133, 0.7764, 0.8094], ["Se", "2i", 0.0642, 0.0531, 0.7401], ["Se", "2i", 0.119, 0.5439, 0.787], ["Se", "2i", 0.4127, 0.2636, 0.374], ["S", "2i", 0.4138, 0.7886, 0.0874]], "relaxed_in": "r²SCAN+rVV10", "starting_structure": "a calculated one from the Open Quantum Materials Database"}, "ground_state": {"method": "r²SCAN+rVV10", "program": "our DFT code", "energy_above_hull_meV_per_atom": 5, "magnetic_order": "none"}, "notes_on_the_results": {"notes": ["VASP then ran HSE06 on two of the defect's structures and on the perfect cell, with the atoms held. Those are the states that were stable in r²SCAN or might become so, and the hybrid hasn't tested any other charge. The valence-band top is the perfect cell's highest level, moved by r²SCAN's step from its k-point to the true top, and the gap of 2.0 eV is HSE06's by our DFT code.", "The study in r²SCAN has these doubts. A hole traps itself beside it by 0.07 eV, and in the perfect crystal by 0.16 eV, so the defect hardly binds it, and the energy and levels at a charge of +1 aren't counted. The hybrid ran only on its structures, so a level beside a charge of +1 isn't settled here either.", "The defect is neutral at every Fermi level, with no level found in the gap. No positive state was found to be stable in the gap (though the crossing (+1/0) lies only 0.08 eV inside the valence band). No negative state was found to be stable in the gap.", "Counting from the valence-band top, the study from r²SCAN+rVV10's energies, in the same gap, has (+1/0) at 0.07 eV. That study's energy at a charge of +1 isn't plain r²SCAN's, whose self-interaction tends to spread a carrier. The trapped hole's energy is taken from its orbital, as calculated in the same structure without that carrier. Not all of that study's levels are settled.", "At a charge of 0, it has 1 P at 2.05 Å and 2 Sc at 2.65 to 2.79 Å, where Se had 1 P at 2.21 Å and 2 Sc at 2.78 to 2.91 Å, and lies 0.3 Å off the site."], "on_the_method": {"known_error": "This sort of defect wasn't checked systematically, but donors' levels deeper than 0.1 eV were 0.3 eV from measured ones on average, and anion vacancies' 0.5 eV."}}, "run_times": {"this_property": ["Our DFT code, r²SCAN single point (12 atoms, 36 k-points): 13 s on 4 vCPUs (AMD EPYC).", "Our DFT code, r²SCAN single point (12 atoms, 144 k-points): 13 s on 16 vCPUs (AMD EPYC).", "Our DFT code, r²SCAN single point with band energies (12 atoms, 36 k-points, bands at 101 k-points): 11 s on 16 vCPUs (AMD EPYC).", "Our DFT code, r²SCAN single point with band energies (12 atoms, 36 k-points, bands at 22 k-points): 18 s on 4 vCPUs (AMD EPYC).", "Our DFT code, HSE06 single point with band energies (12 atoms, 60 k-points, bands at 2 k-points): 2.8 min on 32 vCPUs (Intel Xeon).", "Our DFT code, r²SCAN single point with band energies (12 atoms, 72 k-points, bands at 4 k-points): 15 s on 4 vCPUs (AMD EPYC).", "Our DFT code, r²SCAN DFPT Γ-point phonons, permittivity and Born charges with their ground state (12 atoms, 60 k-points, further k-points of its own for the field's response): 69 s on 16 vCPUs (AMD EPYC).", "pydefect, finite-size charge corrections, 21 runs: 2 to 4 s each on 4 vCPUs (AMD EPYC), summing to 48 s.", "Its runs, timed or not, include those on the perfect crystal, and the semilocal search for the defect's structures."]}}